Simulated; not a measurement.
{"step": "Al(CH3CH(CH2)CH3)3I* + TaI4* → Al(CH3CH(CH2)CH3)2I* + Ta(CH3CH(CH2)CH3)I4*", "abbreviations": {"CH3CH(CH2)CH3": "isobutyl, C4H9"}, "face": "Al₃Ta(110)", "about": "Part of a network of reactions for the thermal atomic layer deposition of Al3Ta on itself. The slab was cut from the crystal at rev-vdW-DF2's lattice (a = 3.846, c = 8.550 Å), and is 8.1 Å thick, with its lowest 57% of atoms held and Al outermost. In rev-vdW-DF2 it had the lowest surface energy of 23 endings of 9 low-index faces that aren't polar, each in its smallest cell, at chemical potentials midway between those of the film's equilibria with its two neighbouring solids. In rev-vdW-DF2's tests of this slab with Cl, CO and an adatom, a finer k-mesh than the energies' moved an energy of adsorption by up to 0.01 eV (0.7%), a wider cell (where the site was the same) by 0.01 eV (0.6%), and more held layers by 0.04 eV (2.3%), where the percentages are of those energies' mean size.", "method": "Plane-wave PAW DFT in our DFT code. rev-vdW-DF2 made the structures and vibrations, from starts that learned potentials proposed, and r²SCAN+rVV10, optB88-vdW and RPBE are single points on those structures. optB88-vdW is close kin to rev-vdW-DF2, so their agreement shows little, and RPBE has no dispersion, so it binds large fragments too weakly. A star marks what is adsorbed. Each fragment is alone in its cell on a clean face, where a film that grows is crowded and rough. Energies are electronic, with no zero-point energy unless they say so. The slab is Al88Ta24, with its lowest 64 atoms held, in a cell of 1.86 nm² by 30 Å, with a dipole correction. Its k-mesh is 2×2 shifted for structures and 3×3 shifted for energies, which are extrapolated from a Gaussian smearing of 0.2 eV. Each energy had a search for lower electronic states. rev-vdW-DF2's also tested for a magnet, and the other methods have spin only where it found one. Wavenumbers are with the slab held still, so by the reduced mass the stretch of a bond to one of its atoms is too low, by up to about half where that atom is much the lighter. Reactants and products are each at their lowest found, and apart, from runs that aren't among those timed here. Atoms count as bonded within 1.22 times the sum of their covalent radii plus 0.1 Å, and hollows of different stacking aren't told apart.", "search": "The learned potential PET-MAD began 36 scans and 80 guesses with the bonds half made, and refined the lowest, which it also tried at 24 other places. Another learned potential climbed from 32 copies of the lowest tops. DFT tried 4 of the lowest paths, and a lower one may exist. Moves between sites and conformers are taken to be faster than the step. One calculator jumped between all these structures, which is the likely cause of any warning on its trajectory's energy.", "known_errors": ["Against 15 barriers of small molecules on Ru, Rh, Ir and NiAl, derived from measurements (three are those of functionals that match molecular beams, one of them RPBE), the mean absolute error was 0.41 eV (46% of the mean size) in rev-vdW-DF2, 0.50 (55%) in r²SCAN+rVV10, 0.35 (39%) in optB88-vdW and 0.16 (18%) in RPBE. On average rev-vdW-DF2 put the 7 from the gas 0.56 eV (77%) too low, the 5 splittings on the surface 0.29 eV (31%) too low and the 3 recombinations 0.28 eV (22%) too high. In rev-vdW-DF2, 29 differences between them of over 0.2 eV (0.87 on average) were 58% off, and 86% had the right sign. So rev-vdW-DF2 missed our pass mark (0.2 eV and 25%, with differences under 50% off and 85% right in sign). RPBE met it. Trends between faces are barely tested. No measured case had a halogen, a precursor or a large ligand, or was on Mo or a silicide.", "In all 26 whole reactions that were checked against tabulated enthalpies (of metal halides, carbonyls and RuO₄), all four methods put the way from the gaseous precursor to the film too far uphill, by a mean 1.6 to 1.9 eV a molecule (47% to 57% of the mean size). Their spread doesn't show this error, and how it's shared among the steps is unknown.", "A random 162 steps were searched again on PET-MAD alone, about three times as hard and from another seed. In rev-vdW-DF2 its top was over 0.1 eV lower (about 14% of a typical barrier) in 24, and that much higher in 11. Only 10 of the lower ones were converged saddles that lead to the products, and those were at most 0.5 eV lower.", "As a test of the program alone, VASP made r²SCAN+rVV10 single points on the same structures for 1099 steps of smaller fragments without spin. Its barriers differed from our DFT code's by a mean 0.004 eV (0.6% of their mean size), and by at most 0.03."], "outcome": "The top is a saddle that was converged on DFT's forces, with a negative curvature along its mode. DFT relaxations from its two sides gave the structures before and after it. Those could stop at 0.05 eV/Å, so either may be a shelf and no true minimum.", "top_above_the_reactants_eV": {"r²SCAN+rVV10": 2.46, "optB88-vdW": 2.28, "RPBE": 2.91}, "reaction_energy_eV": {"rev-vdW-DF2": 0.69, "r²SCAN+rVV10": 0.6, "optB88-vdW": 0.85, "RPBE": 1.2, "range": "0.60 eV, 72% of their mean size (0.25 eV without RPBE)", "signs": "agree"}, "rates": {"about": "By transition-state theory, at kT/h over the highest in free energy of the top and the two sides, with no tunnelling, diffusion or count of equivalent paths. Where two fragments meet, a constant is per site, and is to be multiplied by both coverages. The adsorbate's atoms vibrate harmonically on a rigid slab, with imaginary modes and those under 50 cm⁻¹ raised to that, which understates the entropy of what is loosely bound.", "°C": [200, 300, 400], "forward": {"rev-vdW-DF2_zero_point_change_to_the_top_eV": 0.01, "rev-vdW-DF2_prefactor_over_the_top_at_300_°C_per_s": "1.1e+12", "log10_rate_constant_per_s": {"rev-vdW-DF2": [-13.7, -9.2, -6.0], "r²SCAN+rVV10": [-14.3, -9.6, -6.4], "optB88-vdW": [-12.3, -8.1, -5.0], "RPBE": [-19.0, -13.6, -9.8], "range": [6.7, 5.5, 4.8], "range_without_RPBE": [2.0, 1.5, 1.4]}}, "backward": {"rev-vdW-DF2_zero_point_change_to_the_top_eV": 0.0, "rev-vdW-DF2_prefactor_over_the_top_at_300_°C_per_s": "8.4e+12", "log10_rate_constant_per_s": {"rev-vdW-DF2": [-5.4, -2.1, 0.1], "r²SCAN+rVV10": [-6.9, -3.4, -1.0], "optB88-vdW": [-2.2, 0.4, 2.3], "RPBE": [-5.3, -2.0, 0.2], "range": [4.7, 3.8, 3.3], "range_without_RPBE": [4.7, 3.8, 3.3]}}}, "in_rev-vdW-DF2": {"apart": {"Al(CH3CH(CH2)CH3)3I*": "I to 1 Al", "TaI4*": "Ta to 4 Al and 1 Ta; I to 2 Al (×2); I to 1 Al (×2)", "Al(CH3CH(CH2)CH3)2I*": "Al to 3 Al and 1 Ta; C to 1 Al; I to 1 Al", "Ta(CH3CH(CH2)CH3)I4*": "Ta to 4 Al and 1 Ta; C to 1 Al; I to 1 Al (×2); I to 2 Al"}, "along_the_path": {"before": {"eV_against_the_top_on_the_structures_mesh": -2.45, "parting_Al1–C15_Å": 2.05, "forming_C15–Ta42_Å": 6.81, "bonded": "I to 1 Al (×5); Ta to 4 Al and 1 Ta"}, "top": {"eV_against_the_top_on_the_structures_mesh": 0.0, "parting_Al1–C15_Å": 2.27, "forming_C15–Ta42_Å": 2.51, "bonded": "I to 1 Al; Ta to 2 Al; I to 2 Al (×3)"}, "after": {"eV_against_the_top_on_the_structures_mesh": -0.62, "parting_Al1–C15_Å": 4.75, "forming_C15–Ta42_Å": 2.12, "bonded": "I to 1 Al; Ta to 2 Al; I to 2 Al (×3)"}}, "at_the_top": {"bonds_to_the_slab_Å": {"I41–Al(s)": [2.77], "Ta42–Al(s)": [2.72, 2.72], "I44–Al(s)": [3.02, 3.16], "I45–Al(s)": [2.81, 2.86], "I46–Al(s)": [3.01, 3.07]}, "own_bonds_Å": {"Al1–C2": 1.99, "C2–C5": 1.54, "C5–C7": 1.53, "C5–C11": 1.52, "Al1–C15": 2.27, "C15–C18": 1.55, "C18–C20": 1.53, "C18–C24": 1.53, "Al1–C28": 2.0, "C28–C31": 1.54, "C31–C33": 1.53, "C31–C37": 1.53, "Al1–I41": 2.81, "C15–Ta42": 2.51, "Ta42–I43": 2.87, "Ta42–I44": 2.88, "Ta42–I45": 3.13, "Ta42–I46": 2.9}, "bader_charge_e": -2.08, "bader_charges_e": {"Al1": 2.15, "C2": -0.67, "C5": 0.1, "C7": 0.02, "C11": 0.02, "C15": -0.73, "C18": 0.07, "C20": 0.0, "C24": 0.01, "C28": -0.66, "C31": 0.08, "C33": 0.02, "C37": 0.01, "I41": -0.72, "Ta42": 0.73, "I43": -0.47, "I44": -0.52, "I45": -0.63, "I46": -0.52}, "work_function_eV": {"clean": 4.01, "with_it": 4.67}, "largest_move_of_a_slab_atom_Å": 0.18, "wavenumbers_cm-1": "324i 20 22 26 33 38 39 46 48 55 58 58 61 65 68 70 79 82 84 85 91 96 99 101 112 115 119 126 136 138 147 152 158 176 183 186 217 238 256 262 279 282 295 325 339 348 366 374 380 406 421 480 518 583 607 645 647 773 795 801 808 860 895 898 903 925 927 942 944 948 958 995 1014 1027 1051 1086 1143 1145 1158 1162 1168 1175 1191 1196 1283 1284 1302 1303 1305 1319 1337 1337 1341 1347 1361 1364 1365 1381 1387 1427 1429 1430 1432 1434 1439 1446 1448 1448 1451 1455 1455 2844 2857 2868 2892 2893 2896 2915 2917 2922 2924 2927 2930 2934 2937 2961 2982 2984 2986 2986 2990 2996 2997 2998 2999 3013 3025 3029", "structure_Å": "Al1 0.00 0.00 4.11; C2 0.50 -0.57 5.95; H3 1.56 -0.23 5.97; H4 -0.04 0.15 6.59; C5 0.44 -1.95 6.63; H6 0.86 -1.83 7.64; C7 1.28 -3.01 5.91; H8 1.30 -3.95 6.50; H9 0.86 -3.25 4.92; H10 2.32 -2.68 5.77; C11 -0.99 -2.45 6.79; H12 -1.46 -2.63 5.81; H13 -1.03 -3.40 7.35; H14 -1.62 -1.72 7.32; C15 -2.10 -0.37 3.35; H16 -1.94 -1.33 3.87; H17 -1.73 -0.24 2.32; C18 -2.98 0.72 4.01; H19 -4.01 0.32 4.10; C20 -3.09 1.97 3.16; H21 -2.12 2.50 3.08; H22 -3.44 1.73 2.14; H23 -3.82 2.68 3.59; C24 -2.59 1.05 5.46; H25 -3.36 1.71 5.90; H26 -1.63 1.58 5.53; H27 -2.54 0.14 6.08; C28 0.49 1.88 3.64; H29 -0.08 2.19 2.74; H30 0.05 2.49 4.46; C31 1.95 2.34 3.45; H32 2.33 1.89 2.51; C33 2.89 1.91 4.58; H34 2.99 0.82 4.64; H35 3.89 2.34 4.44; H36 2.50 2.27 5.56; C37 2.00 3.87 3.30; H38 1.70 4.36 4.24; H39 3.02 4.22 3.06; H40 1.31 4.21 2.51; I41 1.98 -1.42 2.70; Ta42 -3.84 -1.90 2.35; I43 -4.40 -2.40 5.12; I44 -1.80 -3.91 2.64; I45 -5.77 -4.36 2.50; I46 -6.28 -0.36 2.61; Al(s) 2.40 -0.45 0.13; Al(s) -4.41 -0.38 0.16; Al(s) -2.30 -2.06 0.12; Al(s) -0.18 -3.79 0.09; Al(s) -4.92 -5.44 0.04; Al(s) -7.09 -3.73 0.04; Al(s) -6.63 1.25 0.09"}}, "notes": ["Whatever has over nine atoms other than H is in a wider cell than the rest. Each energy is taken against its own cell's clean slab.", "Past the top further bonds part, to give Al(CH3CH(CH2)CH3)2I* + Ta(CH3CH(CH2)CH3)I3* + I*, so the path doesn't end at the equation's products, and any backward rate follows only from detailed balance."], "run_times": ["a search for a fragment's poses with the learned potential PET-MAD (153 atoms): 1,593 s on 16 vCPUs (AMD EPYC).", "a search for a step's saddles with the learned potential PET-MAD (158 atoms): 10,342 s on 16 vCPUs (AMD EPYC).", "rev-vdW-DF2 search for a saddle and its ends in our DFT code, with the learned potential PET-MAD choosing the steps, 2 runs (158 atoms): 3,356 to 7,002 s each on 16 vCPUs (AMD EPYC, Intel Xeon).", "rev-vdW-DF2 relaxation of a slab in our DFT code (112 atoms): 74 s on 16 vCPUs (AMD EPYC).", "rev-vdW-DF2 single point on a slab in our DFT code, with a search for lower electronic states, 2 runs (112 atoms): 42 to 542 s each on 16 vCPUs (AMD EPYC, Intel Xeon).", "r²SCAN+rVV10 single point on a slab in our DFT code, with a search for lower electronic states, 2 runs (112 to 158 atoms): 436 to 738 s each on 16 vCPUs (Intel Xeon).", "optB88-vdW single point on a slab in our DFT code, with a search for lower electronic states, 2 runs (112 to 158 atoms): 140 to 254 s each on 16 vCPUs (AMD EPYC, Intel Xeon).", "RPBE single point on a slab in our DFT code, with a search for lower electronic states, 2 runs (112 to 158 atoms): 93 to 399 s each on 16 vCPUs (Intel Xeon).", "searches for saddles and their ends with a learned potential, and not DFT (158 atoms): 23 s on one shared H100.", "a run of our DFT code that needed more memory (158 atoms): 214 s on 16 vCPUs (AMD EPYC).", "rev-vdW-DF2 single point on a slab in our DFT code, with a search for lower electronic states (158 atoms): 1,091 s on 32 vCPUs (Intel Xeon).", "rev-vdW-DF2 force constants of an adsorbate by finite differences in our DFT code, 8 runs (158 atoms): 1,193 to 3,171 s each on 16 vCPUs (AMD EPYC, Intel Xeon)."]}